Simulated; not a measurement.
{"material": "amorphous SiO₂/largely crystalline HfO₂ with an oxide layer of 75% Ga and 25% Eu", "family": "dipole layers between amorphous silica and largely crystalline hafnia", "design": {"dopant": "Eu", "codopant": "Ga", "share": 75}, "added_cations_1e14_per_cm2": {"Eu": 1.81, "Ga": 5.44}, "method": "Learned potentials made this structure. NEP89 quenched the two films, and PET-MAD relaxed them, and then, with every mass set to 25 u, melted the middle of the stack at 5000 K, held it at 3200 K for 4.5 ps, cooled it to 1400 K in 9 ps and then to 100 K, and relaxed it. r²SCAN in VASP at 420 eV (PAW, Γ point, dipole correction) then relaxed it for up to 12 steps, towards 0.12 eV/Å. Atoms tagged 0 stayed where the potentials put them, and those tagged 2 moved as one body. A threshold shift is the vacuum step of a blank, which is the same stack with a layer of HfO₂, less this stack's. The learned potential is poor for open 4f shells, so it melted Y in place of Eu, and only the DFT relaxation tells the two apart. There Eu is trivalent, with its 4f electrons held in the core, so their levels are left out of the gap. Our DFT code has no PAW file of Eu, Gd or Yb with 4f in the core, so VASP calculated these cells. The undoped ones are our DFT code's.", "check_against_measurements": "This method missed its check: for six elements, differences between mean shifts were 0.32 V off, where 0.25 was allowed and predicting no change gives 0.44. That supports a large change's direction, and not its size. The other quantities are unchecked. No measured shift was compared for Eu. No measured shift was compared for Ga.", "limits": "There is no silicon channel, gate metal or fixed charge, and the layer was put at the interface by hand. The potentials have no explicit long-range electrostatics. PET-MAD's energies favour large dipoles more than r²SCAN's do, so it probably exaggerates differences between layers. The slab's free faces can set its gap. The melt's height is fixed by an assumed volume for each oxide, which the added thickness mostly repeats.", "note": "This is one small glass. Its step scatters from glass to glass by 0.6 to 1.2 V, depending on the layer, so only the mean of many is a prediction. A state's shares are of its weight inside VASP's PAW spheres, and another division would give other shares.", "zero_of_the_shifts": "The blank only adds HfO₂ to HfO₂, which should shift nothing, yet its vacuum step lies 0.26 ± 0.05 V from that of the stack with no layer, for an unknown cause. So the zero of these shifts is unsure by about that much, and those from the blank were mostly more negative than the measured ones. This layer's mean shift is negative from the blank and positive from the stack with no layer, so the calculation doesn't show which way it moves a threshold.", "threshold_shift_of_all_cells_V": {"mean": -0.096, "standard_error": 0.076, "cells": 128, "mean_from_the_stack_with_no_layer": 0.169}, "r2SCAN": {"vacuum_step_hafnia_less_silica_eV": -1.923, "slab_gap_eV": 3.51, "highest_filled_state_shares": {"O": 0.93, "Si": 0.0, "Hf": 0.04, "Ga": 0.02, "Eu": 0.01}, "lowest_empty_state_shares": {"O": 0.16, "Si": 0.0, "Hf": 0.82, "Ga": 0.02, "Eu": 0.0}, "threshold_shift_V": 0.527, "largest_force_left_eV_per_angstrom": 0.593, "dopants": {"Eu": {"effective_coordination_number": 5.58, "oxygen_bond_angstrom": 2.335, "share_of_its_oxygens_on_Si": 0.42, "share_of_its_oxygens_on_Hf": 0.75}, "Ga": {"effective_coordination_number": 3.94, "oxygen_bond_angstrom": 1.872, "share_of_its_oxygens_on_Si": 0.41, "share_of_its_oxygens_on_Hf": 0.55}}, "Si_O_Si_bridges": 42, "oxygens_on_one_Si": 12, "O_O_bonds": 0}, "structure_from_the_learned_potentials": {"cell_angstrom": [10.5, 10.5, 29.0], "elements": "O O Si O Si O O O O O Si Si O O O O O O O Si O O Si O O O O O Si O O O O Si O Si O Si O O Si O O O Si O O O Si O Si Si Si Si Si O O O O O O O O O Si Si Si Si O Si O Si O O O Hf O O O O O O O Hf Hf O O O O O Hf Hf O O O O O O Hf Hf O O Hf O Hf O O Hf Hf O Hf Hf O O Hf O Hf O O Hf O O O O O O Hf O Hf O O Hf O O O Hf O Hf Hf O O Hf Hf O Ga O O O Ga O O Ga O O O Eu O Ga O Eu O Ga Ga O", "tags": "11101100100001111100010011001010101110101001101101000000001100000111111121221212111222211121221111211111122112211222122221212222112211121122211211111111111111111111", "positions_angstrom": [[1.662, 3.51, 12.081], [10.481, 4.318, 9.929], [2.381, 0.407, 9.561], [2.556, 7.418, 8.857], [2.227, 2.002, 11.859], [6.768, 2.781, 13.047], [2.048, 0.667, 8.03], [3.734, 3.728, 6.096], [1.62, 9.565, 9.97], [0.396, 8.59, 7.812], [4.088, 7.032, 8.506], [5.14, 9.681, 6.977], [4.251, 5.845, 7.419], [3.273, 9.302, 12.724], [1.571, 0.852, 12.837], [8.949, 4.299, 12.789], [0.171, 7.526, 10.215], [0.913, 5.964, 12.079], [7.866, 5.01, 7.707], [4.957, 4.532, 6.78], [5.914, 10.472, 8.179], [8.16, 0.103, 9.471], [1.022, 4.642, 8.67], [4.654, 8.32, 7.716], [6.117, 1.721, 10.321], [6.603, 8.91, 10.454], [7.579, 8.41, 8.008], [7.849, 2.363, 8.446], [8.331, 2.826, 12.623], [9.134, 9.117, 5.935], [9.264, 1.926, 13.705], [1.551, 3.405, 7.758], [6.968, 4.535, 9.968], [1.189, 8.236, 9.16], [5.595, 0.034, 12.174], [0.02, 7.354, 11.851], [8.077, 9.867, 12.709], [7.139, 3.821, 8.526], [4.558, 4.26, 11.041], [9.204, 5.132, 5.564], [1.161, 4.718, 11.066], [6.347, 9.361, 5.902], [3.873, 10.435, 6.304], [2.181, 5.034, 9.79], [6.703, 9.328, 12.076], [7.524, 7.031, 5.821], [9.977, 8.466, 15.484], [1.781, 1.666, 10.354], [2.306, 0.413, 6.446], [3.937, 0.284, 9.982], [7.704, 5.474, 6.158], [7.001, 9.549, 9.002], [0.225, 5.644, 5.952], [2.143, 3.384, 6.216], [7.676, 8.526, 6.382], [5.615, 3.677, 7.997], [6.231, 4.824, 5.752], [2.024, 1.841, 5.713], [5.03, 6.56, 9.762], [8.564, 2.173, 11.134], [0.423, 7.21, 5.496], [0.58, 5.734, 7.545], [1.295, 9.807, 5.78], [1.266, 4.502, 5.387], [0.193, 8.676, 6.22], [5.694, 5.338, 10.637], [1.052, 8.434, 15.675], [7.707, 1.587, 9.904], [9.043, 7.117, 12.414], [4.904, 0.972, 11.095], [0.655, 8.7, 12.588], [1.818, 9.719, 13.161], [9.108, 6.871, 21.778], [3.701, 8.44, 19.102], [7.358, 9.623, 23.552], [5.611, 8.334, 23.172], [3.922, 0.293, 20.016], [2.113, 4.351, 21.588], [7.228, 10.461, 15.966], [3.862, 1.941, 23.611], [6.676, 2.775, 16.366], [5.916, 2.376, 18.988], [3.606, 6.483, 13.29], [9.115, 3.092, 23.176], [0.36, 0.507, 22.078], [5.616, 4.342, 21.592], [0.364, 1.941, 23.605], [4.447, 8.592, 15.419], [0.25, 0.326, 19.895], [8.729, 2.614, 18.476], [9.109, 8.335, 23.171], [9.01, 9.466, 19.474], [3.856, 9.625, 23.546], [7.36, 7.183, 23.599], [3.6, 3.256, 18.73], [10.471, 1.634, 16.085], [3.944, 5.49, 19.965], [1.458, 8.56, 17.338], [7.36, 5.752, 22.072], [7.224, 1.415, 17.67], [7.21, 8.067, 19.86], [1.966, 5.901, 18.004], [5.578, 9.332, 19.456], [3.878, 1.943, 11.985], [2.063, 9.618, 19.402], [3.857, 7.185, 23.598], [3.86, 4.38, 23.544], [2.188, 4.535, 19.415], [0.165, 1.496, 18.047], [0.356, 9.626, 23.543], [3.859, 5.754, 22.072], [7.41, 6.771, 18.336], [7.381, 5.263, 19.9], [7.364, 1.939, 23.613], [3.861, 0.507, 22.084], [0.362, 4.382, 23.54], [5.884, 4.475, 15.691], [5.614, 9.593, 21.594], [2.111, 6.873, 21.774], [5.615, 3.089, 23.179], [2.113, 1.621, 21.79], [5.963, 8.127, 17.638], [5.61, 6.867, 21.782], [8.979, 8.028, 18.029], [2.108, 9.597, 21.588], [9.113, 4.346, 21.589], [2.113, 3.093, 23.174], [5.613, 1.618, 21.797], [2.806, 5.303, 14.562], [9.078, 0.213, 17.896], [9.111, 1.621, 21.792], [7.362, 0.504, 22.085], [0.341, 5.603, 19.962], [6.071, 5.26, 17.729], [6.311, 5.615, 12.131], [2.109, 8.337, 23.168], [0.433, 8.318, 19.713], [5.494, 4.249, 19.4], [0.359, 5.756, 22.066], [7.365, 4.379, 23.547], [9.104, 9.596, 21.592], [9.28, 4.223, 19.449], [0.243, 6.96, 18.295], [0.361, 7.186, 23.594], [4.386, 8.094, 13.531], [0.635, 3.226, 19.038], [6.123, 8.178, 13.049], [1.624, 9.688, 14.796], [5.282, 3.738, 12.612], [9.171, 5.567, 17.981], [7.178, 5.559, 14.78], [5.771, 9.465, 16.251], [1.883, 7.044, 15.42], [1.278, 4.02, 14.799], [4.481, 3.961, 14.228], [8.956, 10.224, 14.582], [7.266, 0.146, 19.79], [4.013, 1.463, 18.563], [5.278, 0.195, 17.754], [3.586, 7.302, 17.128], [2.182, 0.758, 18.149], [7.914, 5.82, 13.06], [0.076, 2.767, 14.672], [4.067, 5.471, 16.123]]}, "structure_after_r2SCAN": {"cell_angstrom": [10.5, 10.5, 29.0], "elements": "O O Si O Si O O O O O Si Si O O O O O O O Si O O Si O O O O O Si O O O O Si O Si O Si O O Si O O O Si O O O Si O Si Si Si Si Si O O O O O O O O O Si Si Si Si O Si O Si O O O Hf O O O O O O O Hf Hf O O O O O Hf Hf O O O O O O Hf Hf O O Hf O Hf O O Hf Hf O Hf Hf O O Hf O Hf O O Hf O O O O O O Hf O Hf O O Hf O O O Hf O Hf Hf O O Hf Hf O Ga O O O Ga O O Ga O O O Eu O Ga O Eu O Ga Ga O", "tags": "11101100100001111100010011001010101110101001101101000000001100000111111121221212111222211121221111211111122112211222122221212222112211121122211211111111111111111111", "positions_angstrom": [[1.709, 3.573, 12.067], [10.478, 4.287, 9.926], [2.33, 0.409, 9.556], [2.556, 7.418, 8.857], [2.157, 2.023, 11.81], [6.48, 2.661, 12.918], [2.048, 0.667, 8.03], [3.734, 3.728, 6.096], [1.536, 9.584, 9.986], [0.396, 8.59, 7.812], [4.088, 7.032, 8.506], [5.14, 9.681, 6.977], [4.251, 5.845, 7.419], [2.953, 9.343, 12.712], [1.366, 0.893, 12.667], [8.696, 4.133, 13.136], [0.14, 7.448, 10.14], [0.773, 5.929, 12.081], [7.866, 5.01, 7.707], [4.957, 4.532, 6.78], [5.914, 10.472, 8.179], [8.171, 0.094, 9.476], [1.022, 4.642, 8.67], [4.654, 8.32, 7.716], [6.072, 1.612, 10.303], [6.594, 8.925, 10.456], [7.579, 8.41, 8.008], [7.849, 2.363, 8.446], [8.048, 2.69, 12.619], [9.134, 9.117, 5.935], [8.98, 1.753, 13.609], [1.551, 3.405, 7.758], [6.968, 4.534, 9.966], [1.189, 8.236, 9.16], [5.472, -0.05, 12.198], [-0.163, 7.287, 11.745], [7.888, 9.678, 12.906], [7.139, 3.821, 8.526], [4.47, 4.159, 10.796], [9.204, 5.132, 5.564], [1.146, 4.738, 11.037], [6.347, 9.361, 5.902], [3.873, 10.435, 6.304], [2.159, 5.093, 9.787], [6.567, 9.226, 12.102], [7.524, 7.031, 5.821], [9.802, 8.146, 15.784], [1.774, 1.735, 10.28], [2.306, 0.413, 6.446], [3.874, 0.216, 9.993], [7.704, 5.474, 6.158], [7.001, 9.549, 9.002], [0.225, 5.644, 5.952], [2.143, 3.384, 6.216], [7.676, 8.526, 6.382], [5.615, 3.677, 7.997], [6.231, 4.824, 5.752], [2.024, 1.841, 5.713], [5.033, 6.563, 9.755], [8.453, 2.237, 11.11], [0.423, 7.21, 5.496], [0.58, 5.734, 7.545], [1.295, 9.807, 5.78], [1.266, 4.502, 5.387], [0.193, 8.676, 6.22], [5.621, 5.269, 10.57], [0.88, 8.467, 15.505], [7.662, 1.567, 9.874], [8.857, 6.928, 12.256], [4.848, 0.899, 11.09], [0.362, 8.68, 12.44], [1.462, 9.77, 12.99], [8.461, 7.081, 21.445], [3.169, 8.593, 19.014], [6.711, 9.834, 23.219], [4.964, 8.545, 22.839], [3.303, 0.516, 19.697], [1.466, 4.561, 21.256], [6.721, 10.633, 15.831], [3.215, 2.151, 23.278], [6.186, 2.949, 16.175], [5.226, 2.587, 18.663], [3.369, 6.438, 12.938], [8.467, 3.302, 22.843], [-0.287, 0.717, 21.745], [4.969, 4.553, 21.259], [-0.283, 2.151, 23.272], [4.051, 8.576, 15.191], [-0.357, 0.511, 19.63], [8.112, 2.771, 18.326], [8.462, 8.546, 22.838], [8.428, 9.664, 19.161], [3.208, 9.835, 23.213], [6.712, 7.393, 23.266], [2.925, 3.496, 18.475], [9.896, 2.111, 15.972], [3.282, 5.736, 19.608], [1.384, 8.754, 17.07], [6.713, 5.962, 21.739], [6.655, 1.577, 17.478], [6.594, 8.28, 19.658], [1.236, 6.074, 17.61], [4.962, 9.546, 19.181], [3.811, 1.899, 11.967], [1.514, 9.763, 19.033], [3.21, 7.395, 23.265], [3.213, 4.59, 23.211], [1.492, 4.812, 19.089], [-0.417, 1.75, 17.868], [-0.291, 9.836, 23.21], [3.211, 5.964, 21.739], [6.768, 6.983, 18.137], [6.736, 5.454, 19.616], [6.717, 2.149, 23.28], [3.214, 0.717, 21.751], [-0.285, 4.592, 23.207], [5.408, 4.609, 15.499], [4.967, 9.804, 21.261], [1.464, 7.084, 21.441], [4.967, 3.299, 22.846], [1.466, 1.831, 21.457], [5.376, 8.343, 17.445], [4.963, 7.078, 21.449], [8.222, 8.263, 17.734], [1.46, 9.807, 21.255], [8.465, 4.556, 21.256], [1.466, 3.303, 22.841], [4.966, 1.828, 21.464], [2.427, 5.336, 14.209], [8.593, 0.377, 17.548], [8.464, 1.832, 21.459], [6.715, 0.714, 21.752], [-0.322, 5.849, 19.644], [5.39, 5.519, 17.486], [6.132, 5.44, 12.118], [1.462, 8.547, 22.835], [-0.186, 8.558, 19.13], [4.814, 4.448, 19.114], [-0.288, 5.966, 21.734], [6.718, 4.59, 23.214], [8.457, 9.807, 21.259], [8.656, 4.475, 19.148], [-0.469, 7.23, 17.664], [-0.286, 7.396, 23.261], [4.086, 8.042, 13.34], [-0.011, 3.466, 18.833], [5.857, 8.02, 12.899], [0.939, 9.818, 14.587], [4.992, 3.611, 12.449], [8.502, 5.786, 17.656], [6.819, 5.694, 14.754], [5.227, 9.651, 15.989], [1.729, 7.193, 15.032], [0.851, 4.231, 14.593], [4.135, 3.974, 14.009], [8.702, 10.309, 14.785], [6.677, 0.379, 19.427], [3.383, 1.702, 18.247], [4.646, 0.388, 17.452], [3.238, 7.251, 17.01], [1.559, 0.965, 17.866], [7.656, 5.8, 13.092], [-0.577, 3.192, 14.479], [3.529, 5.418, 15.853]]}, "run_times": ["melt and quench of 2 cells with the learned potential PET-MAD, 64 runs (164 atoms): 3,142 to 5,667 s each on 4 vCPUs (AMD EPYC).", "r²SCAN relaxation in VASP, 128 runs (164 atoms): 1,102 to 7,473 s each on 16 vCPUs (AMD EPYC, Intel Xeon).", "HSE06 single point in VASP, 4 runs (164 atoms): 1,458 to 1,995 s each on 16 vCPUs (AMD EPYC, Intel Xeon)."]}